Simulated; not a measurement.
{"formula": "VIr", "space_group": "Cmmm", "property": "phonon-limited electrical resistivity", "method": {"name": "An attempt at harmonic phonons and their coupling to the electrons by linear response in r²SCAN, without spin–orbit coupling, and then at the Boltzmann equation, whose result our own script scales to the converged plasma energy", "program": "dft", "known_error": "In our tests it gave 0.35 to 1.6 times the measured resistivities of 37 compounds, and typically 0.85 times."}, "notes": ["Spin–orbit coupling is left out, which may matter with Ir."], "caution": "Some of these results are doubtful; see the notes after them.", "structure": {"cell": {"a": 5.745, "b": 6.731, "c": 2.811}, "sites": [["V", "4g", 0.2034, 0, 0], ["Ir", "4j", 0, 0.2832, 0.5]], "relaxed_in": "r²SCAN", "starting_structure": "a measured one from the Crystallography Open Database"}, "values": {"resistivity_300K_microohm_cm": null}, "ground_state": {"method": "r²SCAN", "program": "dft", "energy_above_hull_meV_per_atom": 0, "magnetic_order": "antiferromagnetic", "kind_of_order_is_decided_in_this_method": false}, "notes_on_the_results": {"notes": ["No value is given. The ground state has moments, which a run in PBEsol didn't keep, and this calculation is of the crystal without them.", "The run's numbers follow all the same. They may be far off.", "The DFT code relaxed the crystal again in r²SCAN, where its volume is 0.1% smaller. Linear response gave its harmonic phonons and their coupling to the electrons, on a mesh that stands for a supercell 11 Å wide. The electrons' smearing of 0.4 eV, with which the phonons were calculated, can hide a weak charge-density wave. For the sums over the Fermi surface, the phonons and their coupling were interpolated onto a much denser mesh.", "By the Boltzmann equation, phonons give a perfect crystal 18.3 μΩ cm at 300 K, as the inverse of its mean conductivity. It is 17.8 along a, 23.7 along b and 15.2 along c.", "Carriers, in r²SCAN: a plasma energy of 3.42 eV, 0.44 states per eV per atom at the Fermi level, and a root mean square speed of 0.37 × 10⁶ m/s. The plasma energy is a root mean square over directions. It is 3.22 along a, 2.78 along b and 4.12 along c.", "Scattering: λ = 0.20, and λ_tr = 0.22 with each collision counted by how much it turns the current. Half of λ_tr comes from phonons under 23.5 meV. The lifetime, by Drude's formula, is 22.9 fs.", "In μΩ cm, the resistivity is 1207 λ_tr over the square of the plasma energy in eV, times 0.93 for how fully 300 K excites the phonons, and times 0.87 for the rest: the current favours the states that scatter least, and the bands change within kT of the Fermi level. With only the temperature and the phonons' excitation changed, as in Ziman's formula, it rises by 0.381% per K at 300 K, and falls to 2.2 μΩ cm at 77 K, where that formula errs high. Half of the resistivity at 77 K comes from phonons under 17.8 meV.", "The mean free path, weighted by the current, is 13.2 nm. A square wire 8 nm wide along c, the best of three directions at right angles, would have 27.9 μΩ cm, if its walls scatter every electron diffusely. Wires in other directions may differ: in our two tests on cubic metals, they gave up to 7% more in NiAl, and about twice as much in ReO₃.", "By Drude's formula, the resistivity is scaled from the plasma energy on the Fermi surface's mesh to the converged one. The mean free path isn't scaled, and its change with the mesh isn't given. With an eighth of the points on the mesh for the Fermi surface, the resistivity comes out 2% higher, and changes by up to 3% along single directions, and the wire's differs by 5%. The full mesh's density of states is within 3% of the converged one. The phonons' own mesh wasn't refined. At q = (0, 1, 0), q = (0, 1, 0.5), q = (0.5, 0.5, 0) and q = (0.5, 0.5, 0.5) in the reciprocal axes of the cell that is given, where a distortion would double the primitive cell, the phonons are merely interpolated, so an instability there could be missed.", "The remaining notes are on the crystal's structure and ground state.", "The magnetic order is undecided, since the lowest states are too close to rank with confidence. DFT often gives a metal weak moments that the real one lacks, so this one's may not be real."]}, "run_times": {"this_property": ["r²SCAN single point (4 atoms, 168 k-points): 4 s on 4 vCPUs (AMD EPYC).", "r²SCAN relaxation (4 atoms, 686 k-points, 7 steps): 17 s on 4 vCPUs (AMD EPYC).", "r²SCAN relaxation (4 atoms, 4,056 k-points, 5 steps): 17 s on 16 vCPUs (AMD EPYC).", "r²SCAN DFPT electron–phonon coupling with its ground state, Boltzmann resistivity and Eliashberg equations (4 atoms, 972 k-points, 36-point q-mesh, 18,432-point fine k- and q-mesh): 20 min on 60 vCPUs (AMD EPYC).", "Together these used 20 vCPU-hours."]}}